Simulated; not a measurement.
{"formula": "MgS", "space_group": "Fm-3m", "property": "Seebeck coefficient against doping and temperature", "of": {"carriers": "electrons"}, "method": {"name": "Boltzmann equation at a constant relaxation time, on r²SCAN's bands with spin–orbit coupling", "program": "The DFT code and BoltzTraP2 26.3.1", "known_error": "In our only tests with gaps over 1 eV in r²SCAN, on three oxides and TiCoSb, whose gaps reach 2.2 eV, it fell short of all 14 measured coefficients, typically by a third."}, "notes": ["BoltzTraP2 interpolated the bands from 206 k-points that symmetry leaves distinct, and misses further points near the edges by about 1 meV.", "Each mass is that of one parabolic band with as many electrons and the same conductivity or Seebeck coefficient.", "While one sign of carrier conducts, the coefficient depends on how the relaxation time changes with energy, and not on its length. The second set of values has scattering in proportion to the density of states, which in doped crystals missed measurements by more, nearly always falling short, and sometimes had the wrong sign.", "The highest power factor is sought among the dopings of 10¹⁷ to 10²¹ per cm³ that give the coefficient the carriers' own sign, and leave the Fermi level within 0.5 eV of the gap.", "Doping only moves the Fermi level in the static crystal's bands, which is crude at 10²¹ per cm³. Phonon drag and polarons are left out, and whether the crystal can be so doped or so heated isn't calculated.", "The remaining notes are on the crystal's structure and ground state.", "The gap in r²SCAN is typically 20 to 30% too narrow, by our tests."], "caution": "The crystal's structure or ground state is in some doubt; see the notes after the results.", "values": {"net_doping_per_cm3": [1e+18, 1e+19, 1e+20, 1e+21], "seebeck_coefficient_microvolt_per_K": {"300 K": [-458, -264, -100, -25], "600 K": [-549, -353, -168, -50], "900 K": [-604, -406, -216, -74]}, "seebeck_coefficient_with_scattering_by_density_of_states_microvolt_per_K": {"300 K": [-409, -218, -69, -12], "600 K": [-500, -304, -126, -25], "900 K": [-552, -355, -168, -40]}, "conductivity_over_relaxation_time_1e18_per_ohm_m_s": {"300 K": [0.077, 0.77, 7.5, 64], "600 K": [0.075, 0.74, 7.3, 64], "900 K": [0.072, 0.72, 7.1, 63]}, "fermi_level_above_the_conduction_band_bottom_eV": {"300 K": [-0.07, -0.01, 0.09, 0.43], "600 K": [-0.2, -0.08, 0.07, 0.42], "900 K": [-0.35, -0.17, 0.03, 0.41]}, "conductivity_mass_in_electron_masses": {"300 K": [0.36, 0.37, 0.38, 0.44], "600 K": [0.38, 0.38, 0.39, 0.44], "900 K": [0.39, 0.39, 0.4, 0.45]}, "seebeck_mass_in_electron_masses": {"300 K": [0.76, 0.76, 0.77, 0.84], "600 K": [0.77, 0.77, 0.78, 0.85], "900 K": [0.78, 0.79, 0.79, 0.85]}, "highest_power_factor_over_relaxation_time_1e10_W_per_m_K2_s": {"300 K": 7.7, "600 K": 21, "900 K": 39}, "doping_at_that_power_factor_per_cm3": {"300 K": 6e+19, "600 K": 2e+20, "900 K": 3e+20}, "seebeck_coefficient_at_that_power_factor_microvolt_per_K": {"300 K": -129, "600 K": -132, "900 K": -132}, "gap_of_these_bands_eV": 3.43}, "structure": {"cell": {"a": 5.204}, "sites": [["Mg", "4a", 0, 0, 0], ["S", "4b", 0.5, 0.5, 0.5]], "relaxed_in": "r²SCAN", "starting_structure": "a measured one from the Crystallography Open Database"}, "ground_state": {"method": "r²SCAN", "program": "dft", "energy_above_hull_meV_per_atom": 0, "magnetic_order": "none"}, "notes_on_the_results": {"notes": ["The bands have a gap of 3.43 eV, against a gap of 3.46 eV without spin–orbit coupling.", "Within 0.3 eV of their bottom, the conduction bands have minima at X (3 valleys). Valleys with a barrier of under 15 meV between them count as one.", "The remaining notes are on the crystal's structure and ground state.", "Learned potentials relaxed some other structures of this formula and put them higher, and DFT didn't calculate them, so one may still be lower."]}, "run_times": {"this_property": ["r²SCAN+SOC single point with band energies, 3 runs (2 atoms, 6×6×6 k-mesh): from 5 s (bands at 45 k-points) to 7 s (bands at 115 k-points) on 4 vCPUs, summing to 18 s.", "BoltzTraP2, band interpolation and Boltzmann transport (2 atoms, 4 bands, 206 irreducible k-points): 8 s on 4 vCPUs (Intel Xeon).", "BoltzTraP2, band interpolation and search for valleys (2 atoms, 4 bands, 206 irreducible k-points): 6 s on 4 vCPUs (Intel Xeon).", "Together these used 2.1 vCPU-minutes."]}}